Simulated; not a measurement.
{"formula": "Sc2RhAg", "space_group": "P4/mmm", "property": "orbital make-up of the electronic states", "method": {"name": "r²SCAN, with Löwdin's projections of the states", "program": "our DFT code", "known_error": "In our tests on 61 crystals, our DFT code and VASP agreed within 0.05 eV on a centre and 1 point on a share nine times in ten, but another choice of orbitals often changes a share by 10 to 60% of itself, and typically moves a centre by 0.1 eV, or by 0.3 for an early metal's d and 0.7 for a metal's p."}, "notes": ["Our DFT code projects the states on free atoms' orbitals, made orthogonal by Löwdin's method, and our own script averages over energy, so counts and shares are approximate.", "A shell's centre is the mean energy of the middle 80% of its filled states, over all its element's atoms, and its marks are the means around their 10% and 90% points. Its count includes its share of the bonds, so a formally empty shell has one too.", "Energies are from the Fermi level, and states are counted down to −12 eV, or −17 for Sc 3d. A shell may have gaps between its marks, so its centre is a mean and needn't be a level. Weight in a distant band can pull a mark far out, and the centre too.", "Densities of states are of both spins, and are converged to about 5%, except beside narrow peaks and in dips. Those at the Fermi level are averaged over about 0.1 eV, so beside a steep edge they take in its tail.", "The rest of the states lies in shells that aren't named, such as most elements' outer s, or in no orbital, as between the atoms. Most metals' empty p shells aren't projected on, so their neighbours' counts and shares take in part of that weight.", "The d shell of Sc is wide enough to take in part of the neighbours' states, so its weight in the filled states and at the Fermi level can be too high."], "caution": "The crystal's structure or ground state is in some doubt; see the notes after the results.", "values": {"filled_shells": {"Sc 3d": {"electrons_per_atom": 1.8, "centre_eV": -2.27, "lower_mark_eV": -4.8, "upper_mark_eV": -0.3}, "Rh 4d": {"electrons_per_atom": 8.4, "centre_eV": -3.01, "lower_mark_eV": -4.0, "upper_mark_eV": -1.9}, "Ag 4d": {"electrons_per_atom": 9.7, "centre_eV": -5.41, "lower_mark_eV": -5.9, "upper_mark_eV": -4.6}}, "states_at_the_fermi_level_per_eV_per_atom": 0.69, "mean_states_per_eV_per_atom_in_ranges_from_the_fermi_level": {"−1.5 to 0 eV": 0.44, "−0.3 to 0 eV": 0.63, "0 to 0.3 eV": 0.76, "0 to 1.5 eV": 1.06}, "shares_at_the_fermi_level_percent": {"Sc 3d": 51, "Rh 4d": 19, "Ag 4d": 3, "the rest": 28}, "states_at_the_fermi_level_per_eV_per_atom_of_its_element": {"Sc 3d": 0.69, "Rh 4d": 0.53, "Ag 4d": 0.073}}, "structure": {"cell": {"a": 3.242, "c": 6.939}, "sites": [["Sc", "2g", 0, 0, 0.2299], ["Rh", "1c", 0.5, 0.5, 0], ["Ag", "1d", 0.5, 0.5, 0.5]], "relaxed_in": "r²SCAN", "starting_structure": "a calculated one from the Alexandria database"}, "ground_state": {"method": "r²SCAN", "program": "our DFT code", "energy_above_hull_meV_per_atom": 12, "magnetic_order": "none"}, "notes_on_the_results": {"notes": ["Within 1.5 eV of the Fermi level the density of states, per eV and atom and averaged over about 0.1 eV, is highest (1.54) at +1.30 eV. Within 1.5 eV of the Fermi level it is lowest (0.31) at −0.85 eV.", "The remaining notes are on the crystal's structure and ground state.", "The crystal's relaxation began in space group Pmmm with 4 atoms in the primitive cell, and ended within 0.03 Å of the higher symmetry of space group P4/mmm.", "Learned potentials relaxed some other structures of this formula and put them higher, and DFT didn't calculate them, so one may still be lower."]}, "run_times": {"this_property": ["Our DFT code, r²SCAN single point with density of states (4 atoms, 605 k-points, 4,000-point k-mesh for the density of states): 20 s on 4 vCPUs (AMD EPYC)."]}}